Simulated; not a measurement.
{"formula": "Ba2SrWN4", "space_group": "Pmn2_1", "property": "band gap", "method": {"name": "HSE06, without phonons or spin–orbit coupling, but for the values that name the coupling", "program": "dft", "known_error": "In our tests on 150 semiconductors to which it gave 1 to 4 eV, HSE06 missed the measured gap by 0.3 eV on average, and was up to about 1 eV too narrow in ionic ones."}, "notes": ["The change that spin–orbit coupling makes to the gap is from HSE06 made self-consistent with it.", "Coordinates of k are in the reciprocal axes of the conventional cell."], "structure": {"cell": {"a": 7.899, "b": 7.256, "c": 5.98}, "sites": [["Ba", "4b", 0.2419, 0.1763, 0], ["Sr", "2a", 0, 0.3653, 0.495], ["W", "2a", 0, 0.6736, 0.9717], ["N", "2a", 0, 0.4277, 0.074], ["N", "2a", 0, 0.6678, 0.6606], ["N", "4b", 0.2015, 0.7997, 0.0483]], "relaxed_in": "r²SCAN", "starting_structure": "a calculated one from the Alexandria database"}, "values": {"band_gap_eV": 2.41, "gap_type": "indirect", "valence_top_at": "zone-boundary point k = (0, 0.5, 0)", "conduction_bottom_at": "Γ", "least_direct_gap_eV": 2.59, "least_direct_gap_at": "zone-boundary point k = (0, 0.5, 0)", "band_gap_with_spin_orbit_eV": 2.41, "least_direct_gap_with_spin_orbit_eV": 2.59}, "ground_state": {"method": "r²SCAN", "program": "dft", "energy_above_hull_meV_per_atom": 112, "band_gap_eV": 1.76, "band_gap_with_spin_orbit_eV": 1.76, "magnetic_order": "none"}, "run_times": {"this_property": ["HSE06 single point with band energies, 2 runs (16 atoms): 17 s (3×3×3 k-mesh, bands at 1 k-point) and 30 s (36 k-points, bands at 5 k-points) on 16 vCPUs (AMD EPYC).", "HSE06+SOC single point with band energies (16 atoms, 3×3×3 k-mesh, bands at 1 k-point): 73 s on 32 vCPUs (AMD EPYC).", "Together these used 51 vCPU-minutes."]}}